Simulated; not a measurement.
{"formula": "Zr2NiSi", "space_group": "P2_1/m", "property": "relaxed structure and formation energy", "method": {"name": "r²SCAN", "program": "dft", "known_error": "On alloys and other crystals with few anions or none in our tests, it missed measured formation enthalpies by 0.05 eV per atom and volumes by 1.5% on average. Its competing phases and elements may have used any of our builds. Put on one zero, their energies agreed within 0.13 meV per atom in nine of ten, but about one magnetic run in fifty ended in another state."}, "notes": ["A learned potential took the relaxation's first steps, and DFT finished it. No distortion of lower symmetry was looked for, except any that an order of spins or orbitals brings, so the crystal may be unstable against one.", "The hull is built from a list of measured and predicted phases of these elements, in the same method. Most of those were relaxed by a learned potential and then loosely by DFT, which in a few left the potential's cell as it was.", "In our tests the cohesive energies of 22 transition metals missed by 0.4 eV per atom on average, and a compound carries its elements' errors in proportion.", "The states at the Fermi level are averaged over about 0.1 eV.", "A label such as Zr1 counts that element's sites, in the structure's order.", "The formation energy is relative to ω-Zr (lower in r²SCAN than its usual form), ferromagnetic fcc Ni and diamond Si.", "Our list of phases has no other structure of this formula, so none was compared."], "structure": {"cell": {"a": 5.374, "b": 3.695, "c": 7.537, "beta": 110.97}, "sites": [["Zr", "2e", 0.2109, 0.25, 0.4368], ["Zr", "2e", 0.2132, 0.25, 0.9178], ["Ni", "2e", 0.6429, 0.25, 0.2928], ["Si", "2e", 0.6504, 0.25, 0.7893]], "relaxed_in": "r²SCAN", "before_relaxation": {"source": "a calculated one from the Alexandria database", "space_group": "P2_1/m", "cell": {"a": 5.398, "b": 3.749, "c": 7.474, "beta": 110.91}, "sites": [["Zr", "2e", 0.2084, 0.25, 0.4356], ["Zr", "2e", 0.2113, 0.25, 0.9174], ["Ni", "2e", 0.6387, 0.25, 0.2914], ["Si", "2e", 0.6527, 0.25, 0.7895]]}}, "values": {"formation_energy_eV_per_atom": -0.728, "energy_above_hull_meV_per_atom": 47, "cohesive_energy_eV_per_atom": 5.9, "band_gap_eV": 0.0, "states_at_fermi_level_per_eV_per_atom": 0.81, "unenhanced_sommerfeld_coefficient_mJ_per_K2_per_mol_of_atoms": 1.91, "density_g_per_cm3": 6.4, "volume_Å3_per_atom": 17.47, "magnetic_order": "none", "dimensions_of_bonding": 3, "is_polar": false, "nearest_neighbours_Å": {"Ni–Si": 2.36, "Zr–Ni": 2.65}, "neighbours": {"Zr1": "4 Ni (2 at 2.65, 1 at 2.85 and 1 at 2.89 Å), 3 Si (2 at 2.79 and 1 at 2.85 Å) and 9 Zr at 3.32 to 3.70 Å", "Zr2": "3 Ni (2 at 2.72 and 1 at 2.94 Å), 4 Si (2 at 2.77, 1 at 2.83 and 1 at 2.84 Å) and 9 Zr at 3.38 to 3.70 Å", "Ni": "2 Si at 2.36 Å (103° apart) and 7 Zr at 2.65 to 2.94 Å", "Si": "2 Ni at 2.36 Å (103° apart) and 7 Zr at 2.77 to 2.85 Å"}, "shortest_distances_of_other_pairs_Å": {"Ni–Ni": 3.7, "Si–Si": 3.7}, "lowest_mixture_of_other_formulas": [{"formula": "Zr2Si", "space_group": "I4/mcm", "share_of_atoms": 0.375, "formation_energy_eV_per_atom": -0.827, "structure_is_from": "the Materials Project"}, {"formula": "ZrNiSi", "space_group": "Pnma", "share_of_atoms": 0.375, "formation_energy_eV_per_atom": -0.936, "structure_is_from": "the Materials Project"}, {"formula": "ZrNi", "space_group": "Cmcm", "share_of_atoms": 0.25, "formation_energy_eV_per_atom": -0.456, "structure_is_from": "the Materials Project"}], "energy_above_that_mixture_meV_per_atom": 47}, "notes_on_the_results": {"notes": ["The relaxed crystal is itself among the listed phases, one from Alexandria.", "No lower state came from starting with parallel or opposed spins."]}, "run_times": {"relaxation_and_ground_state": ["The learned potential PET-OMat, first guess at the structure, which DFT may not use (8 atoms): 7 s on 4 vCPUs (Intel Xeon).", "r²SCAN single point, 15 runs (8 atoms): from 11 s (240 k-points, light settings) to 35 s (240 k-points, spin-polarised, light settings) on 4 vCPUs (AMD EPYC), summing to 6.2 min.", "r²SCAN single point, 3 runs: from 10 s (8 atoms, 630 k-points) to 17 s (16 atoms, 120 k-points, spin-polarised, light settings) on 16 vCPUs (AMD EPYC), summing to 43 s.", "r²SCAN relaxation (8 atoms, 270 k-points, 7 steps): 14 s on 16 vCPUs (AMD EPYC).", "r²SCAN single point with band energies (8 atoms, 324 k-points, bands at 454 k-points): 12 s on 16 vCPUs (AMD EPYC).", "Together these used 44 vCPU-minutes."]}}